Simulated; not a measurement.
{"property": "capture of carriers at a defect's level", "host": "bixbyite Y₂O₃", "formula": "Y2O3", "space_group": "Ia-3", "defect": "Si on a site of Y", "symbol": "Si_Y", "level": "(0/-1)", "lies_on": "site 2 of Y's 2 kinds (6 O at a mean 2.28 Å in the crystal)", "method": "Every value is calculated by DFT, and not measured, in our plane-wave PAW DFT code. Each is under its method's name: the screened hybrid HSE06; DD-r²SCAN, which is r²SCAN with a share of 1/ε∞ = 0.267 of unscreened exact exchange; the middle-range hybrid HISS; or plain r²SCAN, whose gap is too narrow. The cell has 160 sites, on r²SCAN's lattice, with one mean-value k-point and smooth cutoffs centred on 510 eV (HSE06 and HISS) and 540 eV (DD-r²SCAN and r²SCAN). Each charge's start came from a search of many sites, shapes and spins in r²SCAN and HSE06, on an earlier build. HSE06 relaxed those starts. To find two states that a downhill path joins, one charge's structure is then given the other charge and relaxed. Each method relaxed both states at those spins, and followed each along the line through the minima, with closed shells kept unpolarised. Lower electronic states were searched for at both minima's structures, and not at the other points. The points take a looser SCF tolerance than the default, which moved a test's energy by under 0.2 meV. Where the carrier leaves its orbital on the defect, the difference of the two curves is extended as a straight line. Levels have Kumagai and Oba's correction (Phys. Rev. B 89, 195205), and count from that method's own band edges. The ions beyond the cell are added, as a second vibration that a point charge displaces, to the relaxation energies, Huang–Rhys factors, light, barriers and cross-sections. Cross-sections follow Alkauskas, Yan and Van de Walle (Phys. Rev. B 90, 075202), on each method's anharmonic curves. All take HSE06's electron–phonon coupling with the bands within 26 meV of the edge, uncorrected for the cell's charge, and a point charge's Sommerfeld factor at HSE06's harmonic mean mass. That analysis is by our own code. There is no spin–orbit coupling, dispersion term, vibrational entropy or narrowing of the gap by vibrations.", "lab_check": {"result": "This kind missed most of the marks that were set before it was compared with measurements. Only its levels passed. The figures are HSE06's, mostly for Si, Ge and GaN, and no gate oxide or silicon nitride was checked.", "levels": "Passed in HSE06 and DD-r²SCAN, and missed in the other two. 55 of 57 were found, and missed by 0.13 eV on average (10% of the gap), and by up to 0.67. DD-r²SCAN's missed by 0.13, HISS's by 0.18 and r²SCAN's by 0.28. Differences within a host missed by 0.14 eV, which is 90% of their mean size, though those over 0.2 eV had the right sign in 93% of pairs. The only three in oxides (Ga₂O₃ and ZnO) were all about 0.4 eV too shallow (34 to 71% of their depth). HSE06's gaps of GaN and AlN are 8% too narrow, and the other hybrids' 5 to 16% too wide. Oxides' gaps may be further off.", "relaxation_energies": "Missed. 20 were too large by 0.17 eV on average (53% of the measured mean), as an offset and not a factor, and the other hybrids' were larger still. In GaN about 0.07 eV of that comes from how the measured ones are defined. Changes within a host were good to 28%, and those over 0.1 eV had the right sign in 96% of pairs. Ten phonon energies were 37% too low, largely as they leave out the ions beyond the cell.", "light": "Missed. All 16 energies were too low, by 0.45 eV on average (17%; DD-r²SCAN's missed by 12% and HISS's by 11%) and by up to 1.3 in ZnO, though changes over 0.2 eV within a host all had the right sign. Ten widths in GaN were within 11% on average, but their order was unreliable.", "cross_sections": "Missed badly. 30 of 44 got a value. The 16 that release under three times their relaxation energy were off by a median factor of 10, and by up to 10⁵. The other 14 were off by a median factor of about 6,000, and by up to 10¹⁰ or more, nearly all too low, as were all 7 at attractive centres.", "barriers": "Missed. The cross-sections' own had a value for only 11, which missed by 0.02 eV on average, or as much as their size. Of the 16 classical barriers on the curves, 8 were under 0.1 eV, and the rest were 0.12 to 2.3 eV. So a high barrier or a small cross-section here doesn't show that the real capture is slow."}, "known_error": "A random sample, of 69 levels of 25 defects, was repeated in HSE06 in a cell about twice as large, at one k-point. In gaps over 2 eV the levels moved by 0.3% of the gap on average, the relaxation energies by 1.5% of their mean and the barriers by 5% of theirs. In narrower gaps those were 1.3%, 7% and 27%, the last mostly in a few cases. Cross-sections typically moved under twofold, but at worst by over 10⁵ (in Ge). By the later, fuller set of those repeats, about one in nine distances between the minima, and one in seven Huang–Rhys factors, moved by 10% or more. Searching 26 crossings in all coordinates changed their barriers by about 20% of their mean, and lowered 5 by over 0.1 eV. In a small cell, VASP's HSE06 repeated 172 sums of the two relaxation energies to 0.3% of their mean in the wider gaps, and to 0.5% in the narrower. In one more it ended in another electronic state, and was 55% higher. A barrier that rests on an extended curve is rough. Searching 61 defects again, with three times the random moves, found a lower state at 7 of their 183 stable charges (4%).", "definitions": "Q is the mass-weighted distance along the straight line from the higher charge's minimum (x = 0) to the lower's (x = 1). A charge's relaxation energy is its energy at the other's structure above its own minimum. Its phonon energy is from the cell's curvature along Q about that minimum, and its Huang–Rhys factor counts the phonons in its relaxation. A barrier on the curves is the least classical energy at which the two states meet, with the carrier at its band's edge. Tunnelling or a crossing off the line can make a real activation energy far lower, and a repulsive centre's field adds to it. Marcus's is (released − λ)²/4λ, for the mean relaxation energy λ, where the two are within twofold. A capture is inverted if it releases more than the final charge's relaxation energy. Light's energies are vertical ones, between the level and that band's edge. They're given where they lie in the gap and both charges keep the carrier on the defect, and don't show that it glows. A width is at half height, for a Gaussian. It takes one vibration along the line for all those in the cell, and so is narrower than they would give wherever soft and stiff ones both take part. A cross-section is for direct capture by many phonons alone, into one final structure, and is the coefficient over √(3kT/m), with the density-of-states mass. It leaves out capture through excited or hydrogen-like states, other vibrations, Auger capture and light, so a real one can be far larger. The carrier is taken to be in its band, though many oxides trap holes by themselves. A host's atom between the sites, with an empty site beside it, has sometimes just swung aside by about 1 Å, with its bonds whole. A small v is a vacancy.", "notes_with_values_in_HSE06_unless_they_name_another_method": ["In this host HSE06 traps a hole with no defect, about 0.13 eV from its band's edge. So a defect binds one only by as much as its level is deeper than that.", "Some of these results are doubtful; see the notes after them."], "band_gap_eV": {"HSE06": 5.66, "DD-r²SCAN": 6.82, "HISS": 6.42, "r²SCAN": 4.67}, "level_above_valence_band_eV": {"HSE06": 3.75, "DD-r²SCAN": 4.6, "HISS": 4.45, "r²SCAN": 3.06}, "distance_between_the_minima_u½Å": {"HSE06": 2.4, "DD-r²SCAN": 2.41, "HISS": 2.42, "r²SCAN": 2.37}, "longest_move_of_an_atom_Å": {"HSE06": 0.15, "DD-r²SCAN": 0.14, "HISS": 0.15, "r²SCAN": 0.15}, "part_of_each_relaxation_energy_from_ions_beyond_the_cell_eV": 0.29, "states": [{"charge": 0, "net_spin_μB": 1, "structure_in_HSE06": "One Si lies between the sites, with 3 O at 1.64 Å. A 6-fold site of Y is empty, 1.21 Å from the Si.", "relaxation_energy_eV": {"HSE06": 1.45, "DD-r²SCAN": 1.52, "HISS": 1.56, "r²SCAN": 1.38}, "phonon_energy_meV": {"HSE06": 40, "DD-r²SCAN": 41, "HISS": 42, "r²SCAN": 39}, "Huang_Rhys_factor": {"HSE06": 33.0, "DD-r²SCAN": 34.0, "HISS": 34.0, "r²SCAN": 32.0}}, {"charge": -1, "net_spin_μB": 0, "structure_in_HSE06": "One Si lies between the sites, with 3 O at 1.70 to 1.71 Å and 3 Y at 2.90 to 3.01 Å. A 6-fold site of Y is empty, 1.35 Å from the Si.", "relaxation_energy_eV": {"HSE06": 1.46, "DD-r²SCAN": 1.52, "HISS": 1.57, "r²SCAN": 1.38}, "phonon_energy_meV": {"HSE06": 44, "DD-r²SCAN": 44, "HISS": 45, "r²SCAN": 43}, "Huang_Rhys_factor": {"HSE06": 31.0, "DD-r²SCAN": 32.0, "HISS": 32.0, "r²SCAN": 29.0}}], "electron_capture": {"reaction": "Si_Y(0) + e⁻ → Si_Y(-1)", "centre": "neutral", "energy_released_eV": {"HSE06": 1.91, "DD-r²SCAN": 2.21, "HISS": 1.97, "r²SCAN": 1.61}, "barrier_on_the_curves_eV": {"HSE06": 0.04, "DD-r²SCAN": 0.09, "HISS": 0.03, "r²SCAN": 0.01}, "Marcus's_barrier_eV": {"HSE06": 0.03, "DD-r²SCAN": 0.08, "HISS": 0.03, "r²SCAN": 0.01}, "emitted_light_eV": {"HSE06": 0.44, "DD-r²SCAN": 0.69, "HISS": 0.4, "r²SCAN": 0.23}, "absorbed_light_that_frees_the_carrier_eV": {"HSE06": 3.36, "DD-r²SCAN": 3.73, "HISS": 3.53, "r²SCAN": 2.99}, "direct_multiphonon_cross_section_at_300_K_cm²": {"HSE06": 2.5e-14, "DD-r²SCAN": 6.8e-15, "HISS": 3.1e-14, "r²SCAN": 5.1e-14}, "its_range_among_the_hybrids_in_decades": 0.7, "in_HSE06": {"coupling_eV_per_u½Å": 0.074, "coupling_taken_at": "Si_Y(-1)", "Sommerfeld_factor_at_300_K": 1.0, "coefficient_at_300_K_cm³_per_s": 4.1e-07, "cross_section_cm²": {"150 K": 2.9e-14, "450 K": 2.4e-14}, "its_activation_energy_near_300_K_eV": 0.0}}, "hole_capture": {"reaction": "Si_Y(-1) + h⁺ → Si_Y(0)", "centre": "attractive", "energy_released_eV": {"HSE06": 3.75, "DD-r²SCAN": 4.6, "HISS": 4.45, "r²SCAN": 3.06}, "barrier_rests_on_an_extended_curve_in": "HSE06 and r²SCAN", "Marcus's_barrier_eV": {"HSE06": 0.9, "DD-r²SCAN": 1.57, "HISS": 1.33, "r²SCAN": 0.51}, "emitted_light_eV": {"HSE06": 2.3, "DD-r²SCAN": 3.09, "HISS": 2.89, "r²SCAN": 1.69}, "its_width_at_0_K_eV": {"HSE06": 0.61, "DD-r²SCAN": 0.63, "HISS": 0.64, "r²SCAN": 0.59}, "absorbed_light_that_frees_the_carrier_eV": {"HSE06": 5.22, "DD-r²SCAN": 6.13, "HISS": 6.02, "r²SCAN": 4.44}, "doubts_on_the_cross_section": "An attractive centre often captures much faster through its hydrogen-like states.", "direct_multiphonon_cross_section_at_300_K_cm²": {"HSE06": 2.3e-24, "DD-r²SCAN": "under 1e-24", "HISS": "under 1e-24", "r²SCAN": 2.1e-20}, "in_HSE06": {"coupling_eV_per_u½Å": 0.0051, "coupling_taken_at": "Si_Y(0)", "Sommerfeld_factor_at_300_K": 20.0, "coefficient_at_300_K_cm³_per_s": 1.6e-17, "cross_section_cm²": {"150 K": "under 1e-24", "450 K": 5e-23}, "its_activation_energy_near_300_K_eV": 0.16}}, "agreement_between_methods": {"the_level_lies": {"in the gap's upper half": "HSE06, DD-r²SCAN, HISS and r²SCAN"}, "the_lower_barrier_on_the_curves_is": {"the electron's": "HSE06, DD-r²SCAN, HISS and r²SCAN"}, "the_electron's_capture_is": {"inverted": "HSE06, DD-r²SCAN, HISS and r²SCAN"}, "the_hole's_capture_is": {"inverted": "HSE06, DD-r²SCAN, HISS and r²SCAN"}, "range_of_λ_among_the_hybrids_as_percent_of_its_mean": 7}, "atoms_in_HSE06": {"orbital_that_takes_the_carrier": "By Löwdin's projections at x = 0.5 and one k-point, which can make like atoms differ, it has 33% on Si1 (mostly p), 11% on Y1 (mostly d), 8% on Y2 (mostly d), 8% on O3 (mostly p), 8% on Y3 (mostly d) and 7% on O2 (mostly p), and 1% on the half of the atoms that is furthest from the defect.", "bonds_and_near_distances_that_change_most_Å_from_0_to_-1": ["Y3–Si1 3.214 → 3.010", "Y2–Si1 3.139 → 2.945", "Y1–Si1 3.070 → 2.895", "O3–Y4 2.581 → 2.466", "Y3–O7 2.283 → 2.369", "Y5–O2 2.555 → 2.471"], "columns": "atom | place at x = 0, in Å from the defect's middle | move to x = 1, in Å | moments at x = 0 and 1, in μB | Bader charges likewise", "nearest_atoms": ["Si1 | 0.29 0.44 0.29 | 0.07 0.08 0.10 | 0.37 0.00 | 2.54 1.91", "O3 | 0.98 -0.94 0.86 | -0.01 -0.08 -0.05 | 0.09 0.00 | -1.64 -1.63", "O4 | -2.13 -1.43 -1.83 | -0.04 -0.04 -0.03 | 0.00 0.00 | -1.45 -1.45", "O5 | 1.16 -1.88 -2.03 | 0.02 -0.04 -0.04 | 0.00 0.00 | -1.45 -1.45", "O6 | -1.79 -1.91 1.42 | -0.03 -0.05 0.01 | 0.00 0.00 | -1.45 -1.45", "Y1 | 2.42 2.59 -0.21 | -0.06 -0.05 0.06 | 0.09 0.00 | 2.21 2.18", "Y2 | -0.58 2.59 2.41 | 0.05 -0.06 -0.06 | 0.07 0.00 | 2.22 2.20", "Y3 | 2.35 0.00 2.73 | -0.07 0.06 -0.05 | 0.06 0.00 | 2.22 2.19", "Y4 | 2.30 -2.76 -0.41 | -0.03 0.03 0.01 | 0.01 0.00 | 2.24 2.24", "Y5 | -2.96 2.54 -0.35 | 0.04 -0.03 0.00 | 0.01 0.00 | 2.24 2.25", "O7 | 3.70 -1.68 3.47 | -0.01 0.00 -0.01 | 0.00 0.00 | -1.49 -1.50"]}, "curves_in_HSE06": {"columns": "x | Q in u½Å | the cell's energy in eV above its own minimum, of Si_Y(0) | of Si_Y(-1). Brackets mark a point that the curve leaves out, as one charge's electrons are changing their state there or before it, and a dash one that wasn't obtained.", "points": ["-1.82 | -4.35 | 2.115 | –", "-1.19 | -2.85 | 1.330 | (3.595)", "-0.75 | -1.80 | 0.582 | (2.875)", "-0.35 | -0.84 | 0.133 | 1.982", "0.00 | 0.00 | 0.000 | 1.170", "0.25 | 0.60 | 0.070 | 0.682", "0.50 | 1.20 | 0.285 | 0.312", "0.75 | 1.80 | 0.648 | 0.080", "1.00 | 2.40 | 1.160 | 0.000", "1.33 | 3.19 | 2.070 | 0.147", "1.67 | 4.00 | 3.248 | 0.606", "2.01 | 4.82 | (4.623) | 1.404", "2.37 | 5.68 | – | 2.603"]}, "host_crystal": {"primitive_cell_Å": ["5.3045 5.3045 5.3045", "5.3045 -5.3045 -5.3045", "-5.3045 5.3045 -5.3045"], "supercell_matrix": [[-1, 1, 0], [0, -1, 1], [1, 2, 1]], "nearest_image_Å": 15, "means_over_directions_in_r²SCAN": {"optical_permittivity": 3.75, "static_permittivity": 12.8, "mean_longitudinal_optical_phonon_meV": 74}, "masses_of_one_band_and_valley_in_HSE06": {"electron": {"density_of_states": 0.52, "harmonic_mean": 0.52}, "hole": {"density_of_states": 2.9, "harmonic_mean": 2.5}}}, "notes_on_the_results": {"notes_with_values_in_HSE06_unless_they_name_another_method": ["This Si_Y(0) lies 0.61 eV above the lowest that was found at that charge, and so is metastable. The level between the two charges' lowest states is at 4.36 eV from the valence band's edge.", "In Si_Y(0), Si has left its site.", "Si_Y(0) is never the lowest charge (a negative U), by at least 0.29 eV: +1 and -1 are equal at 4.66 eV from the valence band's edge.", "In Si_Y(-1), Si has left its site."]}, "run_times": ["HSE06 relaxation and search for lower electronic states in our DFT code, 4 runs (160 atoms): 28 to 43 s each on one H100.", "HSE06 in our DFT code: both charges' relaxations, the points of both curves, and the searches for lower electronic states (160 atoms): 208 s on one H100.", "HSE06 relaxation of the perfect supercell, and band edges in the primitive cell, in our DFT code (160 atoms): 20 s on one H200.", "HSE06 electron–phonon couplings with the band edges in our DFT code (160 atoms): 295 s on one H100.", "DD-r²SCAN in our DFT code: both charges' relaxations, the points of both curves, and the searches for lower electronic states (160 atoms): 306 s on one H100.", "DD-r²SCAN relaxation of the perfect supercell, and band edges in the primitive cell, in our DFT code (160 atoms): 20 s on one H200.", "HISS in our DFT code: both charges' relaxations, the points of both curves, and the searches for lower electronic states (160 atoms): 276 s on one H100.", "HISS relaxation of the perfect supercell, and band edges in the primitive cell, in our DFT code (160 atoms): 37 s on one H200.", "r²SCAN in our DFT code: both charges' relaxations, the points of both curves, and the searches for lower electronic states (160 atoms): 1,505 s on 32 vCPUs (AMD EPYC 9755).", "r²SCAN relaxation of the perfect supercell, and band edges in the primitive cell, in our DFT code (160 atoms): 18 s on 32 vCPUs (AMD EPYC)."]}